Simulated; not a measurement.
{"formula": "RbS2", "space_group": "I-42d", "property": "refractive index and optical absorption", "method": {"name": "r²SCAN+rVV10 by independent particles, moved to HSE06's gap, without excitons, local fields, phonons or spin–orbit coupling", "program": "dft", "known_error": "In our tests on 54 crystals with direct gaps over 1.2 eV, it missed the refractive index measured below the gap by 3% on average, while Abbe numbers were about a quarter too high, and absorption near the edge was often only half the measured."}, "notes": ["Local fields, which are strong in a molecule or a molecular ion, would lower the index most along its bonds, and can halve the birefringence.", "The onsets share the error of HSE06's gap. In our tests on 150 semiconductors to which it gave 1 to 4 eV, HSE06 missed the measured gap by 0.3 eV on average, and was up to about 1 eV too narrow in ionic ones.", "The remaining notes are on the crystal's structure and ground state.", "The gap in r²SCAN+rVV10 is typically 20 to 30% too narrow, by our tests."], "structure": {"cell": {"a": 10.79, "c": 12.822}, "sites": [["Rb", "8c", 0, 0, 0.167], ["Rb", "8d", 0.2988, 0.25, 0.125], ["S", "16e", 0.0631, 0.2425, 0.3009], ["S", "16e", 0.111, 0.6552, 0.639]], "relaxed_in": "r²SCAN+rVV10", "starting_structure": "a guess, made by putting other elements into another crystal's structure, and relaxing or resizing it with learned potentials"}, "values": {"refractive_index_at_long_wavelengths": 1.93, "electronic_permittivity": 3.72, "refractive_index_at_589_nm": 2.01, "refractive_index_at_589_nm_by_polarisation": {"across c": 2.08, "along c": 1.86}, "birefringence_at_long_wavelengths": 0.186, "birefringence_at_589_nm": 0.227, "abbe_number": 14, "onset_of_direct_absorption_at_1_per_μm_eV": 3.19, "onset_above_band_gap_eV": 0.18, "onset_of_direct_absorption_at_10_per_μm_eV": 3.77, "direct_absorption_at_589_nm_per_μm": 0, "efficiency_of_an_ideal_solar_cell_0.5_μm_thick_by_direct_absorption_percent": 3.1}, "ground_state": {"method": "r²SCAN+rVV10", "program": "dft", "energy_above_hull_meV_per_atom": 24, "magnetic_order": "none"}, "notes_on_the_results": {"notes": ["Every transition is moved up by 0.83 eV, which makes the least direct gap 3.01 eV, as in HSE06. That is also its band gap.", "The transition across r²SCAN+rVV10's least direct gap, at Γ, is forbidden or nearly so: its Kane energy 2|p|²/m is under 0.01 eV. The first transition at that point whose mean Kane energy is 1 eV or more lies 0.85 eV higher.", "The polarisations' onsets lie close together: their spread, from where one reaches 1 per μm to where all do, is 0.07 eV.", "Up to 10 eV, the mean ε₂, smoothed by 0.1 eV, has peaks of 2.9 at 4.4 eV, 2.3 at 5.8 eV, 4.4 at 7.6 eV and 5.7 at 9.2 eV.", "Sunlight (AM1.5G) offers 1.8 mA/cm² above the band gap of 3.01 eV, of which a film 500 nm thick on a mirror, with no reflection at its front, absorbs 1.2. With only the radiative loss of a perfect absorber with that gap, a film's efficiency would be 3.1%."]}, "run_times": {"this_property": ["HSE06 single point with band energies (24 atoms, 16 k-points, bands at 2 k-points): 44 s on 32 vCPUs (Intel Xeon).", "r²SCAN+rVV10 single point with independent-particle optics (24 atoms, 3×3×3 k-mesh, 214 bands, k·p interpolation between the k-points): 2.7 min on 4 vCPUs (Intel Xeon).", "r²SCAN+rVV10 single point with independent-particle optics (24 atoms, 3×3×3 k-mesh, 1 k-point for the optics, 46 empty bands): 1.8 min on 4 vCPUs (Intel Xeon).", "Together these used 42 vCPU-minutes."]}}